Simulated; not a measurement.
{"formula": "ZnTeO4", "space_group": "Pnc2", "property": "large polarons", "method": {"name": "r²SCAN, by Fröhlich's model and Feynman's solution of it, from the band masses, the Born charges and the vibrations at Γ", "program": "dft", "known_error": "In our tests on six simple semiconductors and halides, the electrons' coupling lay within 20% of the value that follows from measurements in five (listed by Devreese, arXiv:cond-mat/0004497) and was half of it in CuCl (whose measured phonon we took from memory), and holes, edges of d or f bands and compounds of Pb, Bi or Po weren't tested."}, "notes": ["Spin–orbit coupling is left out. Where an edge is made of the levels of Te, other than s levels, it can change that carrier's mass severalfold, and the other values change with the mass.", "Masses are in electron masses, at the polar phonons' energy from each band edge, and α is the Fröhlich coupling. The model leaves out short-range forces, which can trap a carrier whatever its α.", "The remaining notes are on the crystal's structure and ground state.", "The gap of an oxide of Zn, Cd, In or tetravalent Sn in r²SCAN is often half the real one."], "caution": "Some of these results are doubtful; see the notes after them.", "values": {"electron_frohlich_coupling": 1.16, "electron_polaron_binding_meV": 78, "electron_polaron_mass_m_e": 0.35, "hole_frohlich_coupling": 3.39, "hole_polaron_binding_meV": 230, "hole_polaron_mass_m_e": 4.8, "mean_longitudinal_polar_phonon_meV": 66}, "structure": {"cell": {"a": 5.148, "b": 4.609, "c": 5.583}, "sites": [["Zn", "2a", 0, 0, 0], ["Te", "2b", 0.5, 0, 0.324], ["O", "4c", 0.1933, 0.2094, 0.2903], ["O", "4c", 0.3411, 0.7439, 0.5619]], "relaxed_in": "r²SCAN", "starting_structure": "a calculated one from the Alexandria database"}, "ground_state": {"method": "r²SCAN", "program": "dft", "energy_above_hull_meV_per_atom": 23, "magnetic_order": "none"}, "notes_on_the_results": {"notes": ["ε∞ is 4.52 and ε₀ is 14.1, and 1/ε∞ − 1/ε₀, as a mean over directions, is 0.150. The longitudinal polar modes that screen most lie between 40 and 96 meV.", "Electrons, at Γ: the conductivity mass is 0.28, and α uses ⟨√m⟩² = 0.28. Summed over the polar modes, α is 1.16, and with a mean phonon of 66 meV the length √(ħ/2mω) is 14.3 Å. The polaron is bound by 77.8 meV, and its mass is 0.35.", "Holes, at Γ: the conductivity mass is 1.5, and α uses ⟨√m⟩² = 2.4. Summed over the polar modes, α is 3.39, and with a mean phonon of 65 meV the length √(ħ/2mω) is 4.9 Å. The polaron is bound by 230 meV, and its mass is 4.8. With the band's anisotropy, the coupling is taken to add to the polaron's mass as α = 4.52 would in a round band. By direction and band, the masses run from about 0.71 to 14 or more, so one mass stands for them only roughly. So heavy a carrier, with so short a length, may really be a small polaron, which this model doesn't describe.", "With so narrow a calculated gap, ε∞ and a light band's mass can be far off, and the polarons' values with them.", "The remaining notes are on the crystal's structure and ground state.", "The crystal lies 23 meV per atom above another structure of this formula, one built by analogy with a form of CuTeO₄, in space group Pbcn."]}, "run_times": {"this_property": ["r²SCAN DFPT Γ-point phonons, permittivity and Born charges with their ground state (12 atoms, 160 k-points, further k-points of its own for the field's response): 75 s on 16 vCPUs (Intel Xeon).", "r²SCAN single point with band energies (12 atoms, 72 k-points, bands at 56 k-points): 22 s on 4 vCPUs (Intel Xeon).", "Together these used 21 vCPU-minutes."]}}